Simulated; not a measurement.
{"material": "amorphous Ge₅₀Se₅₀", "family": "selector and phase-change alloys", "design": {"base": "Ge", "second": "Se", "second_percent": 50, "third": null, "third_percent": 0, "fourth": null, "fourth_percent": 0}, "nominal_atomic_percent": {"Ge": 50.0, "Se": 50.0}, "method": "One cell of this glass, which learned potentials quenched from the melt and DFT then relaxed. One cell's values scatter about the glass's. The melts were cooled under a load, which was chosen to bring six trial glasses near their measured densities. So fast a quench leaves more disorder than a real glass has, and the composition may really crystallise or unmix. VASP then calculated the cells in r²SCAN+rVV10 at one k-point, without spin. A cell counts as relaxed if no force is over 0.15 eV/Å. A learned potential proposes how the ions follow a strain or a field, and directions in which it slides are pinned. That can leave one cell's modulus a fifth too high. The moduli are Voigt's averages, an upper bound. Neighbours are counted within 0.4 Å of the sum of their covalent radii but not across four-membered rings, and their means are over the atoms. The mean bond length averages each kind of bond's median. The formation energy is from the elements' crystals and molecules, whose runs had their own cutoff and k-meshes, with no correction. The electrons' responses are plain r²SCAN's. The spectrum is of independent electrons on a finer mesh, with the empty bands raised by HSE06's shift. Tauc's line is fitted where α is 100,000 to 400,000 per cm. The index is at 1550 nm, from that spectrum alone. The index leaves out the defects' absorption, below the Tauc gap or under 0.25 eV in r²SCAN. A nearly gapless cell's index can be a fifth from the others'.", "check_against_measurements": {"summary": "Against measurements on chalcogenide films and glasses, this method's mean error, and its root-mean-square error in a change, were: density 3% low and 4% (32 cases, and 1 with no value); Young's modulus 14% low and 20% (32 cases); index 7% high and 11% (18 cases); dielectric constant κ 4% high and 24% (8 cases, and 2 with no value); Tauc gap 22% low and 29% (27 cases). Over amorphous materials of all sorts, they were 1% high and 2% for 50 bond lengths, and 1% high and 13% for 53 coordination numbers. Between like materials the Tauc gap did no better than predicting no change. There were too few cases to judge dielectric constant κ. No formation energy or thermal conductivity was compared.", "properties": {"density": {"bar": "met", "least_change_taken_as_resolved": "10%"}, "Young's modulus": {"bar": "missed, with an error in a change of 20%, against a bar of 13% and 44% for predicting no change", "least_change_taken_as_resolved": "22%"}, "refractive index": {"bar": "missed, with an error in a change of 11%, against a bar of 3.5% and 22% for predicting no change", "least_change_taken_as_resolved": "13%"}, "mean bond length": {"bar": "missed, with an error in a change of 2.7% among films, against a bar of 2% and 22% for predicting no change", "least_change_taken_as_resolved": "4%"}, "mean coordination number": {"bar": "missed, with an error in a change of 13% (15% among films), against a bar of 10% and 69% for predicting no change", "least_change_taken_as_resolved": "17%"}}, "failed": {"Tauc gap, between like materials": "an error in a change of 29%, against a bar of 9% and 24% for predicting no change"}}, "atoms_in_the_cell": {"Ge": 50, "Se": 50}, "density_g_per_cm3": 4.782, "youngs_modulus_gpa": 35.489, "mean_coordination": 2.96, "mean_bond_length_angstrom": 2.464, "formation_energy_ev_per_atom": -0.12, "static_dielectric_constant": 18.406, "refractive_index": 3.618, "tauc_gap_ev": 0.816, "bulk_modulus_gpa": 26.006, "shear_modulus_gpa": 13.944, "electronic_dielectric_constant": 10.905, "hse06_gap_between_levels_at_gamma_ev": 0.774, "failures": [], "structure_from_the_learned_potential": {"cubic_cell_side_angstrom": 13.823, "positions_angstrom": {"Ge": [[12.688, 3.23, 12.186], [4.424, 2.598, 8.964], [0.884, 13.804, 8.729], [6.871, 11.845, 12.557], [2.753, 6.262, 4.917], [11.634, 12.353, 6.452], [11.138, 7.258, 11.575], [2.78, 11.134, 12.74], [8.1, 9.027, 10.505], [11.866, 2.852, 5.115], [7.295, 4.801, 7.493], [9.605, 3.309, 9.629], [5.742, 1.174, 10.44], [11.489, 10.008, 5.484], [0.849, 0.407, 4.391], [11.39, 11.663, 10.092], [3.936, 4.769, 3.302], [5.137, 11.914, 9.038], [5.96, 12.881, 2.129], [3.298, 13.154, 7.81], [4.827, 7.444, 5.558], [12.433, 7.967, 1.395], [4.897, 10.914, 11.286], [11.606, 1.326, 7.089], [13.525, 4.747, 5.315], [4.572, 5.007, 13.396], [13.451, 8.405, 5.442], [8.706, 6.657, 11.163], [10.259, 0.764, 12.928], [6.09, 10.334, 7.449], [8.813, 6.294, 1.544], [13.259, 10.692, 12.446], [13.305, 7.385, 8.462], [13.03, 5.669, 11.783], [13.05, 1.646, 10.216], [2.044, 9.967, 2.311], [11.419, 13.414, 3.189], [2.158, 7.797, 12.758], [8.44, 9.962, 8.132], [9.138, 1.504, 5.602], [2.567, 1.776, 12.242], [0.303, 0.474, 0.618], [3.412, 0.85, 3.827], [4.366, 2.426, 0.256], [5.176, 11.055, 5.299], [6.746, 5.838, 5.208], [7.786, 0.349, 13.128], [6.969, 5.783, 12.977], [1.141, 7.613, 3.549], [8.397, 9.392, 4.252]], "Se": [[6.985, 13.411, 9.246], [9.747, 3.485, 4.295], [1.37, 9.472, 11.248], [5.957, 3.831, 4.26], [5.051, 8.224, 7.786], [10.881, 0.394, 10.593], [4.951, 9.148, 3.861], [10.625, 9.989, 3.247], [7.645, 7.865, 0.218], [1.049, 8.746, 7.36], [4.39, 6.326, 1.575], [8.937, 10.857, 11.832], [11.562, 8.573, 9.553], [3.611, 13.152, 1.846], [11.736, 13.276, 0.511], [2.303, 2.872, 10.048], [0.797, 0.048, 12.049], [7.375, 0.898, 1.587], [12.18, 6.481, 6.408], [8.674, 6.8, 3.935], [5.805, 8.688, 10.959], [1.807, 4.695, 6.452], [9.664, 12.011, 8.179], [0.585, 5.837, 9.828], [5.189, 4.861, 8.664], [0.341, 1.29, 6.685], [3.385, 6.153, 11.625], [11.431, 9.04, 13.18], [3.503, 9.149, 0.386], [0.122, 10.773, 0.979], [4.22, 1.406, 6.933], [12.929, 1.745, 3.219], [8.006, 2.493, 7.659], [13.27, 11.793, 8.258], [4.211, 13.798, 11.717], [2.825, 2.894, 2.278], [11.044, 5.892, 1.006], [9.571, 8.63, 6.478], [6.62, 12.722, 4.417], [6.695, 10.96, 0.999], [11.845, 3.392, 8.521], [0.401, 6.517, 13.781], [2.967, 11.875, 5.762], [0.319, 2.97, 0.156], [7.177, 2.342, 11.89], [9.121, 5.78, 8.819], [10.484, 3.111, 13.134], [7.766, 4.297, 0.901], [13.501, 12.164, 4.029], [0.038, 5.507, 3.094]]}}, "structure_relaxed_by_dft": {"cubic_cell_side_angstrom": 13.807, "positions_angstrom": {"Ge": [[12.644, 3.235, 12.184], [4.351, 2.611, 8.907], [0.911, 13.795, 8.745], [6.808, 11.918, 12.391], [2.874, 6.328, 4.925], [11.592, 12.371, 6.457], [11.156, 7.274, 11.591], [2.767, 11.167, 12.743], [8.075, 9.047, 10.437], [11.366, 3.086, 5.088], [7.296, 4.743, 7.495], [9.539, 3.223, 9.607], [5.668, 1.207, 10.366], [11.575, 9.997, 5.489], [0.741, 0.496, 4.387], [11.371, 11.718, 10.108], [3.958, 4.757, 3.324], [5.076, 11.903, 8.921], [5.832, 12.879, 2.032], [3.219, 13.096, 7.667], [4.992, 7.47, 5.412], [12.5, 7.943, 1.473], [4.845, 10.882, 11.184], [11.517, 1.293, 7.122], [0.018, 4.466, 5.638], [4.595, 5.082, 13.406], [13.546, 8.4, 5.472], [8.73, 6.716, 11.141], [10.207, 0.791, 12.867], [6.169, 10.366, 7.347], [8.893, 6.23, 1.62], [13.166, 10.743, 12.478], [13.332, 7.406, 8.474], [13.02, 5.664, 11.783], [13.033, 1.772, 10.166], [1.98, 9.893, 2.356], [11.337, 13.542, 3.394], [2.107, 7.824, 12.752], [8.475, 9.957, 8.08], [9.189, 1.075, 5.472], [2.509, 1.782, 12.217], [0.183, 0.486, 0.677], [3.323, 0.762, 3.85], [4.32, 2.45, 0.247], [5.293, 11.045, 5.166], [6.808, 5.749, 5.198], [7.737, 0.406, 13.02], [7.001, 5.925, 12.958], [1.157, 7.543, 3.555], [8.527, 9.122, 4.35]], "Se": [[6.949, 13.399, 9.254], [9.336, 2.668, 3.74], [1.31, 9.506, 11.25], [5.964, 3.769, 4.214], [5.173, 8.225, 7.655], [10.882, 0.448, 10.528], [5.163, 9.145, 3.707], [10.651, 9.872, 3.262], [7.775, 7.896, 0.382], [1.111, 8.795, 7.437], [4.384, 6.352, 1.619], [8.893, 10.841, 11.801], [11.614, 8.609, 9.611], [3.479, 13.099, 1.808], [11.573, 13.301, 0.556], [2.266, 2.951, 10.029], [0.745, 0.05, 12.103], [7.159, 0.954, 1.459], [12.36, 6.463, 6.443], [8.906, 6.5, 4.066], [5.791, 8.675, 10.977], [2.196, 4.959, 6.692], [9.644, 12.03, 8.178], [0.631, 5.873, 9.858], [5.231, 4.843, 8.724], [0.285, 1.343, 6.706], [3.374, 6.198, 11.625], [11.416, 9.013, 13.248], [3.468, 9.135, 0.401], [0.13, 10.851, 1.019], [4.211, 1.415, 6.871], [12.74, 1.824, 3.344], [8.06, 2.472, 7.517], [13.243, 11.792, 8.279], [4.103, 13.794, 11.607], [2.83, 2.91, 2.294], [11.133, 5.84, 1.102], [9.72, 8.539, 6.583], [6.686, 12.743, 4.269], [6.514, 10.993, 0.834], [11.796, 3.456, 8.569], [0.424, 6.481, 13.794], [3.07, 11.834, 5.559], [0.208, 2.987, 0.253], [7.086, 2.411, 11.813], [9.111, 5.755, 8.86], [10.398, 3.143, 13.031], [7.742, 4.343, 0.855], [13.444, 12.194, 4.086], [0.072, 5.402, 3.36]]}}, "run_times": ["melt and quench on a learned NEP in LAMMPS, and an anneal on PET-MAD-S 1.6, 6 runs (100 atoms): 1,397 to 1,467 s each on 4 vCPUs (AMD EPYC).", "r²SCAN+rVV10 relaxation in VASP, 6 runs (100 atoms): 383 to 1,181 s each on 16 vCPUs (AMD EPYC, Intel Xeon).", "r²SCAN response to a field in VASP, 4 runs (100 atoms): 1,326 to 2,323 s each on 16 vCPUs (AMD EPYC, Intel Xeon).", "r²SCAN+rVV10 force constants in VASP, 4 runs (100 atoms): 348 to 622 s each on 16 vCPUs (AMD EPYC, Intel Xeon).", "r²SCAN+rVV10 elastic constants in VASP, 6 runs (100 atoms): 581 to 1,309 s each on 16 vCPUs (Intel Xeon).", "HSE06 levels in VASP, 4 runs (100 atoms): 147 to 205 s each on 16 vCPUs (AMD EPYC, Intel Xeon).", "r²SCAN optical spectrum in VASP, 4 runs (100 atoms): 354 to 462 s each on 16 vCPUs (AMD EPYC, Intel Xeon)."]}